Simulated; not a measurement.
{"formula": "VCoNi", "space_group": "Cmcm", "property": "altermagnetism and spin splitting", "method": {"name": "r²SCAN", "program": "dft", "known_error": "Its classing of a given order agreed with a second analysis for all 137 antiferromagnets in our tests, so it is as sure as the calculated order and structure."}, "notes": ["In the calculated order, spins are opposed in all of the Co–Co pairs at 2.58 Å and in none at 3.07 Å. The real crystal's pattern can be another.", "The remaining notes are on the crystal's structure and ground state.", "r²SCAN puts the magnetic metals Cr, Fe and Co too low in energy beside many of their compounds, so one that has been made can seem unstable, most of all where that element is among its competing phases.", "r²SCAN can give a metal moments that are too large, or that the real one lacks, and can choose the wrong order."], "caution": "The crystal's structure or ground state is in some doubt; see the notes after the results.", "values": {"is_altermagnet": false, "largest_spin_moment_within_a_sphere_μB": 1.45}, "structure": {"cell": {"a": 3.065, "b": 11.542, "c": 3.843}, "sites": [["V", "4c", 0, 0.0952, 0.25], ["Co", "4c", 0, 0.4252, 0.25], ["Ni", "4c", 0, 0.7551, 0.25]], "relaxed_in": "r²SCAN", "starting_structure": "a calculated one from the Alexandria database"}, "ground_state": {"method": "r²SCAN", "program": "dft", "energy_above_hull_meV_per_atom": 42, "magnetic_order": "antiferromagnetic"}, "notes_on_the_results": {"notes": ["It isn't an altermagnet, since an inversion takes one spin's atoms to the other's, which makes the two spins' bands the same at every k-point. None of the orders that were searched is one.", "The remaining notes are on the crystal's structure and ground state.", "The crystal's relaxation moved far from the starting structure.", "Against the structure on which the magnetic orders were first compared, the lowest one's relaxation strains the crystal by up to 3.7% and shifts atoms by up to 0.12 Å."]}}